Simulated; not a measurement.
{"material": "amorphous Zn₀.₈Hf₀.₂O₁.₂ on GaN", "family": "amorphous insulators on GaN and silicon carbide", "design": {"channel": "GaN", "host": "Zn", "guest": "Hf", "share": 0.2, "nitrogen": 0}, "what": "one periodic stack of amorphous Zn₀.₈Hf₀.₂O₁.₂ and GaN(0001), with two interfaces", "formula": "Ga120Hf12Zn48H18N120O81", "method": "Quenched from the melt with the learned potential PET-MAD, and partly relaxed in r²SCAN with the channel's inner planes held. The barriers use this stack's line-up, HSE06 edges for the channel, and dielectric-dependent PBE0 edges for the vibrating glass. The channel is two mirrored halves, whose backs are capped with hydrogen and face each other across a gap.", "check_against_measurements": {"summary": "Barriers for holes were compared with 18 photoemission values from three groups, mostly of simple oxides on GaN. A change of insulator within one group's values was 0.63 eV off, against 1.03 eV for predicting no change, but among the metal oxides alone it was hardly better than predicting no change. Barriers for electrons failed the same check (1.6 eV off, no better than no change), and oxynitrides, the interface's own dipole and the other properties are unchecked.", "properties": {"barrier for holes": {"bar": "missed, with an error in a change of 0.63 eV, where 0.5 was allowed and predicting no change gives 1.03", "least_change_taken_as_resolved": "0.65 eV"}}, "failed": {"barrier for electrons": "an error in a change of 1.63 eV, against a bar of 0.50 and 1.60 for predicting no change"}}, "known_limit": "Against 12 measured cases on GaN and SiC, ten of this method's conduction edges were within about 0.8 eV, as often high as low. MgO's was about 3 eV too low, and that of an oxide of Al and Ti 1.5 eV too high. So a change in the barrier for electrons between insulators was no better than predicting none.", "caveats": ["By our own rule, a cell is partly crystallised if its cations' strongest Bragg peak is over half a perfect crystal's. Glassy ones have 0.15 to 0.4 of it, and some lie between.", "The hybrid's gaps of these glasses can miss those of real films by about 2 eV either way. Silica's is 9.9 eV against a measured 8.9 (Afanas'ev and Stesmans, 2000), and MgO's barriers on GaN are 2.3 eV for holes and 0.1 for electrons, against a measured 1.2 and 2.8 (Supardan and colleagues, 2019)."], "against_photoemission": "This very pair wasn't compared. In the check's ZnO on GaN, the barrier for holes is 0.71 eV below one group's measured value. This design may miss by another amount.", "quench_ps": 14.1, "partly_crystallised": false, "strongest_bragg_peak_of_the_cations": 0.341, "barriers_ev": {"electrons": 0.111, "holes": 0.74}, "r2scan_gap_at_one_k_point_ev": 2.16, "largest_force_left_ev_angstrom": 0.12, "structure_from_learned_potential": {"lattice_angstrom": [[9.567, 5.524, 0.0], [-9.567, 5.524, 0.0], [0.0, 0.0, 46.889]], "sites_fractional": [["Ga", 0.9992, 0.4934, 0.5989], ["Ga", 0.1688, 0.828, 0.597], ["Ga", 0.9991, 0.9913, 0.5976], ["Ga", 0.1672, 0.3256, 0.5984], ["Ga", 0.3336, 0.6609, 0.5979], ["Ga", 0.3337, 0.1593, 0.5994], ["Ga", 0.5003, 0.4912, 0.5973], ["Ga", 0.6661, 0.8288, 0.5971], ["Ga", 0.5007, 0.993, 0.5979], ["Ga", 0.665, 0.3276, 0.6003], ["Ga", 0.8325, 0.6609, 0.5981], ["Ga", 0.8315, 0.1587, 0.5981], ["N", 0.1659, 0.6588, 0.5845], ["N", 0.3352, 0.9955, 0.5845], ["N", 0.1673, 0.1596, 0.5848], ["N", 0.3331, 0.4931, 0.5848], ["N", 0.4989, 0.8271, 0.5838], ["N", 0.4998, 0.3255, 0.5848], ["N", 0.6662, 0.6612, 0.5846], ["N", 0.8331, 0.9941, 0.5841], ["N", 0.667, 0.163, 0.5852], ["N", 0.8319, 0.493, 0.5853], ["N", 0.9999, 0.8261, 0.5842], ["N", 0.9996, 0.3268, 0.5853], ["Ga", 0.1665, 0.6654, 0.543], ["Ga", 0.3339, 0.0, 0.543], ["Ga", 0.1673, 0.166, 0.5432], ["Ga", 0.3332, 0.4991, 0.5431], ["Ga", 0.4997, 0.8327, 0.5427], ["Ga", 0.5001, 0.3318, 0.5432], ["Ga", 0.6667, 0.666, 0.5429], ["Ga", 0.8334, 0.9995, 0.5427], ["Ga", 0.6667, 0.1667, 0.5434], ["Ga", 0.8329, 0.4986, 0.5435], ["Ga", 0.9999, 0.8324, 0.5428], ["Ga", 0.0001, 0.3327, 0.5434], ["N", 0.0, 0.5, 0.5293], ["N", 0.1667, 0.8333, 0.5293], ["N", 0.0, 0.0, 0.5293], ["N", 0.1667, 0.3333, 0.5293], ["N", 0.3333, 0.6667, 0.5293], ["N", 0.3333, 0.1667, 0.5293], ["N", 0.5, 0.5, 0.5293], ["N", 0.6667, 0.8333, 0.5293], ["N", 0.5, 0.0, 0.5293], ["N", 0.6667, 0.3333, 0.5293], ["N", 0.8333, 0.6667, 0.5293], ["N", 0.8333, 0.1667, 0.5293], ["Ga", 0.0, 0.5, 0.4876], ["Ga", 0.1667, 0.8333, 0.4876], ["Ga", 0.0, 0.0, 0.4876], ["Ga", 0.1667, 0.3333, 0.4876], ["Ga", 0.3333, 0.6667, 0.4876], ["Ga", 0.3333, 0.1667, 0.4876], ["Ga", 0.5, 0.5, 0.4876], ["Ga", 0.6667, 0.8333, 0.4876], ["Ga", 0.5, 0.0, 0.4876], ["Ga", 0.6667, 0.3333, 0.4876], ["Ga", 0.8333, 0.6667, 0.4876], ["Ga", 0.8333, 0.1667, 0.4876], ["N", 0.1667, 0.6667, 0.4739], ["N", 0.3333, 1.0, 0.4739], ["N", 0.1667, 0.1667, 0.4739], ["N", 0.3333, 0.5, 0.4739], ["N", 0.5, 0.8333, 0.4739], ["N", 0.5, 0.3333, 0.4739], ["N", 0.6667, 0.6667, 0.4739], ["N", 0.8333, 1.0, 0.4739], ["N", 0.6667, 0.1667, 0.4739], ["N", 0.8333, 0.5, 0.4739], ["N", 0.0, 0.8333, 0.4739], ["N", 1.0, 0.3333, 0.4739], ["Ga", 0.1667, 0.6667, 0.4322], ["Ga", 0.3333, 1.0, 0.4322], ["Ga", 0.1667, 0.1667, 0.4322], ["Ga", 0.3333, 0.5, 0.4322], ["Ga", 0.5, 0.8333, 0.4322], ["Ga", 0.5, 0.3333, 0.4322], ["Ga", 0.6667, 0.6667, 0.4322], ["Ga", 0.8333, 1.0, 0.4322], ["Ga", 0.6667, 0.1667, 0.4322], ["Ga", 0.8333, 0.5, 0.4322], ["Ga", 0.0, 0.8333, 0.4322], ["Ga", 1.0, 0.3333, 0.4322], ["N", 0.0, 0.5, 0.4186], ["N", 0.1667, 0.8333, 0.4186], ["N", 0.0, 0.0, 0.4186], ["N", 0.1667, 0.3333, 0.4186], ["N", 0.3333, 0.6667, 0.4186], ["N", 0.3333, 0.1667, 0.4186], ["N", 0.5, 0.5, 0.4186], ["N", 0.6667, 0.8333, 0.4186], ["N", 0.5, 0.0, 0.4186], ["N", 0.6667, 0.3333, 0.4186], ["N", 0.8333, 0.6667, 0.4186], ["N", 0.8333, 0.1667, 0.4186], ["Ga", 0.0, 0.5, 0.3768], ["Ga", 0.1667, 0.8333, 0.3768], ["Ga", 0.0, 0.0, 0.3768], ["Ga", 0.1667, 0.3333, 0.3768], ["Ga", 0.3333, 0.6667, 0.3768], ["Ga", 0.3333, 0.1667, 0.3768], ["Ga", 0.5, 0.5, 0.3768], ["Ga", 0.6667, 0.8333, 0.3768], ["Ga", 0.5, 0.0, 0.3768], ["Ga", 0.6667, 0.3333, 0.3768], ["Ga", 0.8333, 0.6667, 0.3768], ["Ga", 0.8333, 0.1667, 0.3768], ["N", 0.1667, 0.6667, 0.3632], ["N", 0.3333, 1.0, 0.3632], ["N", 0.1667, 0.1667, 0.3632], ["N", 0.3333, 0.5, 0.3632], ["N", 0.5, 0.8333, 0.3632], ["N", 0.5, 0.3333, 0.3632], ["N", 0.6667, 0.6667, 0.3632], ["N", 0.8333, 1.0, 0.3632], ["N", 0.6667, 0.1667, 0.3632], ["N", 0.8333, 0.5, 0.3632], ["N", 0.0, 0.8333, 0.3632], ["N", 1.0, 0.3333, 0.3632], ["H", 0.3333, 1.0, 0.3414], ["H", 0.1667, 0.1667, 0.3414], ["H", 0.3333, 0.5, 0.3414], ["H", 0.5, 0.8333, 0.3414], ["H", 0.6667, 0.6667, 0.3414], ["H", 0.6667, 0.1667, 0.3414], ["H", 0.8333, 0.5, 0.3414], ["H", 0.0, 0.8333, 0.3414], ["H", 1.0, 0.3333, 0.3414], ["Ga", 0.0015, 0.5046, 0.0002], ["Ga", 0.1689, 0.8386, 0.0004], ["Ga", 0.0035, 0.0062, 0.9999], ["Ga", 0.1694, 0.3378, 0.0004], ["Ga", 0.3335, 0.6697, 0.0013], ["Ga", 0.3347, 0.1711, 0.0002], ["Ga", 0.5018, 0.503, 0.0005], ["Ga", 0.6699, 0.8366, 0.0004], ["Ga", 0.5009, 0.0028, 0.0001], ["Ga", 0.6697, 0.3401, 0.001], ["Ga", 0.8368, 0.6709, 0.0], ["Ga", 0.8336, 0.171, 0.9991], ["N", 0.1673, 0.6707, 0.0141], ["N", 0.3356, 0.0047, 0.0136], ["N", 0.1683, 0.1711, 0.0139], ["N", 0.3353, 0.5036, 0.0139], ["N", 0.5026, 0.8362, 0.0136], ["N", 0.5013, 0.3365, 0.014], ["N", 0.669, 0.6699, 0.0136], ["N", 0.8352, 0.0052, 0.0131], ["N", 0.6682, 0.1705, 0.0134], ["N", 0.8367, 0.5055, 0.0142], ["N", 0.0019, 0.8388, 0.0135], ["N", 0.0005, 0.336, 0.013], ["Ga", 0.1666, 0.6671, 0.0555], ["Ga", 0.3337, 0.0007, 0.0553], ["Ga", 0.1669, 0.1671, 0.0554], ["Ga", 0.3337, 0.5003, 0.0556], ["Ga", 0.5006, 0.8338, 0.0554], ["Ga", 0.5, 0.3336, 0.0555], ["Ga", 0.6671, 0.6671, 0.0554], ["Ga", 0.8339, 0.0009, 0.0551], ["Ga", 0.6671, 0.167, 0.0552], ["Ga", 0.834, 0.5009, 0.0556], ["Ga", 0.0003, 0.8341, 0.0552], ["Ga", 0.9999, 0.3335, 0.0551], ["N", 0.0, 0.5, 0.069], ["N", 0.1667, 0.8333, 0.069], ["N", 0.0, 0.0, 0.069], ["N", 0.1667, 0.3333, 0.069], ["N", 0.3333, 0.6667, 0.069], ["N", 0.3333, 0.1667, 0.069], ["N", 0.5, 0.5, 0.069], ["N", 0.6667, 0.8333, 0.069], ["N", 0.5, 0.0, 0.069], ["N", 0.6667, 0.3333, 0.069], ["N", 0.8333, 0.6667, 0.069], ["N", 0.8333, 0.1667, 0.069], ["Ga", 0.0, 0.5, 0.1108], ["Ga", 0.1667, 0.8333, 0.1108], ["Ga", 0.0, 0.0, 0.1108], ["Ga", 0.1667, 0.3333, 0.1108], ["Ga", 0.3333, 0.6667, 0.1108], ["Ga", 0.3333, 0.1667, 0.1108], ["Ga", 0.5, 0.5, 0.1108], ["Ga", 0.6667, 0.8333, 0.1108], ["Ga", 0.5, 0.0, 0.1108], ["Ga", 0.6667, 0.3333, 0.1108], ["Ga", 0.8333, 0.6667, 0.1108], ["Ga", 0.8333, 0.1667, 0.1108], ["N", 0.1667, 0.6667, 0.1244], ["N", 0.3333, 1.0, 0.1244], ["N", 0.1667, 0.1667, 0.1244], ["N", 0.3333, 0.5, 0.1244], ["N", 0.5, 0.8333, 0.1244], ["N", 0.5, 0.3333, 0.1244], ["N", 0.6667, 0.6667, 0.1244], ["N", 0.8333, 1.0, 0.1244], ["N", 0.6667, 0.1667, 0.1244], ["N", 0.8333, 0.5, 0.1244], ["N", 0.0, 0.8333, 0.1244], ["N", 1.0, 0.3333, 0.1244], ["Ga", 0.1667, 0.6667, 0.1662], ["Ga", 0.3333, 1.0, 0.1662], ["Ga", 0.1667, 0.1667, 0.1662], ["Ga", 0.3333, 0.5, 0.1662], ["Ga", 0.5, 0.8333, 0.1662], ["Ga", 0.5, 0.3333, 0.1662], ["Ga", 0.6667, 0.6667, 0.1662], ["Ga", 0.8333, 1.0, 0.1662], ["Ga", 0.6667, 0.1667, 0.1662], ["Ga", 0.8333, 0.5, 0.1662], ["Ga", 0.0, 0.8333, 0.1662], ["Ga", 1.0, 0.3333, 0.1662], ["N", 0.0, 0.5, 0.1798], ["N", 0.1667, 0.8333, 0.1798], ["N", 0.0, 0.0, 0.1798], ["N", 0.1667, 0.3333, 0.1798], ["N", 0.3333, 0.6667, 0.1798], ["N", 0.3333, 0.1667, 0.1798], ["N", 0.5, 0.5, 0.1798], ["N", 0.6667, 0.8333, 0.1798], ["N", 0.5, 0.0, 0.1798], ["N", 0.6667, 0.3333, 0.1798], ["N", 0.8333, 0.6667, 0.1798], ["N", 0.8333, 0.1667, 0.1798], ["Ga", 0.0, 0.5, 0.2216], ["Ga", 0.1667, 0.8333, 0.2216], ["Ga", 0.0, 0.0, 0.2216], ["Ga", 0.1667, 0.3333, 0.2216], ["Ga", 0.3333, 0.6667, 0.2216], ["Ga", 0.3333, 0.1667, 0.2216], ["Ga", 0.5, 0.5, 0.2216], ["Ga", 0.6667, 0.8333, 0.2216], ["Ga", 0.5, 0.0, 0.2216], ["Ga", 0.6667, 0.3333, 0.2216], ["Ga", 0.8333, 0.6667, 0.2216], ["Ga", 0.8333, 0.1667, 0.2216], ["N", 0.1667, 0.6667, 0.2352], ["N", 0.3333, 1.0, 0.2352], ["N", 0.1667, 0.1667, 0.2352], ["N", 0.3333, 0.5, 0.2352], ["N", 0.5, 0.8333, 0.2352], ["N", 0.5, 0.3333, 0.2352], ["N", 0.6667, 0.6667, 0.2352], ["N", 0.8333, 1.0, 0.2352], ["N", 0.6667, 0.1667, 0.2352], ["N", 0.8333, 0.5, 0.2352], ["N", 0.0, 0.8333, 0.2352], ["N", 1.0, 0.3333, 0.2352], ["H", 0.3333, 1.0, 0.257], ["H", 0.1667, 0.1667, 0.257], ["H", 0.3333, 0.5, 0.257], ["H", 0.5, 0.8333, 0.257], ["H", 0.6667, 0.6667, 0.257], ["H", 0.6667, 0.1667, 0.257], ["H", 0.8333, 0.5, 0.257], ["H", 0.0, 0.8333, 0.257], ["H", 1.0, 0.3333, 0.257], ["Hf", 0.1707, 0.6846, 0.9349], ["O", 0.9972, 0.304, 0.6834], ["O", 0.4633, 0.6752, 0.9112], ["O", 0.0139, 0.6939, 0.9143], ["O", 0.3408, 0.6548, 0.6374], ["Zn", 0.3453, 0.5198, 0.941], ["O", 0.3416, 0.2888, 0.7527], ["O", 0.185, 0.6318, 0.6881], ["O", 0.0615, 0.5847, 0.852], ["O", 0.8611, 0.7731, 0.7456], ["Zn", 0.9577, 0.3449, 0.7808], ["Zn", 0.3664, 0.04, 0.8575], ["Zn", 0.7594, 0.95, 0.8726], ["O", 0.5412, 0.1211, 0.7392], ["O", 0.6515, 0.4198, 0.7426], ["O", 0.1625, 0.3113, 0.6382], ["O", 0.1863, 0.443, 0.7337], ["O", 0.1358, 0.5071, 0.9136], ["Zn", 0.9385, 0.566, 0.8826], ["O", 0.8262, 0.9764, 0.6822], ["Zn", 0.5067, 0.3412, 0.9407], ["O", 0.7064, 0.9113, 0.7479], ["O", 0.3293, 0.1831, 0.9608], ["O", 0.9161, 0.1507, 0.7874], ["Zn", 0.3805, 0.9515, 0.7227], ["O", 0.5028, 0.4824, 0.6372], ["O", 0.0188, 0.637, 0.7423], ["Zn", 0.6713, 0.6663, 0.9425], ["O", 0.992, 0.983, 0.6366], ["O", 0.2075, 0.7898, 0.7984], ["Hf", 0.82, 0.5709, 0.7615], ["Zn", 0.5007, 0.449, 0.7222], ["O", 0.0083, 0.1794, 0.9166], ["Zn", 0.2589, 0.3975, 0.7685], ["Zn", 0.5025, 0.2467, 0.7616], ["O", 0.6766, 0.3534, 0.9617], ["Zn", 0.0754, 0.9846, 0.881], ["O", 0.3209, 0.5294, 0.8586], ["O", 0.1861, 0.0328, 0.9141], ["Zn", 0.8833, 0.0759, 0.8247], ["O", 0.5175, 0.1892, 0.9184], ["Zn", 0.5033, 0.8371, 0.9424], ["O", 0.3475, 0.3684, 0.9114], ["O", 0.3026, 0.3337, 0.8087], ["O", 0.7948, 0.8712, 0.8052], ["Zn", 0.6559, 0.1778, 0.9433], ["Hf", 0.4819, 0.5407, 0.8831], ["Zn", 0.0066, 0.8442, 0.9395], ["Hf", 0.2311, 0.1509, 0.7209], ["O", 0.4998, 0.6154, 0.7349], ["O", 0.5032, 0.506, 0.9609], ["O", 0.8337, 0.6563, 0.6377], ["Zn", 0.6938, 0.7619, 0.7211], ["O", 0.3471, 0.9715, 0.6829], ["Hf", 0.5116, 0.6454, 0.6593], ["O", 0.6418, 0.7464, 0.8635], ["O", 0.0115, 0.7989, 0.6835], ["Zn", 0.4954, 0.1387, 0.6598], ["O", 0.8274, 0.1406, 0.638], ["Zn", 0.3501, 0.0155, 0.9325], ["Zn", 0.4711, 0.8321, 0.8873], ["O", 0.175, 0.8219, 0.6361], ["Zn", 0.3643, 0.9615, 0.7885], ["O", 0.1763, 0.3463, 0.9606], ["Zn", 0.1817, 0.9739, 0.6618], ["Zn", 0.7011, 0.4966, 0.6622], ["O", 0.6529, 0.8219, 0.6367], ["Zn", 0.9993, 0.8875, 0.8275], ["Zn", 0.6833, 0.0799, 0.7568], ["O", 0.6715, 0.9682, 0.9089], ["O", 0.8711, 0.6944, 0.8467], ["O", 0.5497, 0.4961, 0.8461], ["O", 0.3366, 0.8411, 0.9148], ["Hf", 0.6574, 0.6798, 0.8215], ["O", 0.5043, 0.0011, 0.9607], ["Zn", 0.8575, 0.8172, 0.6639], ["Hf", 0.1901, 0.1993, 0.9329], ["Zn", 0.0404, 0.8167, 0.7242], ["O", 0.653, 0.5639, 0.9069], ["O", 0.7295, 0.5876, 0.7955], ["Zn", 0.1707, 0.6507, 0.7698], ["Zn", 0.7049, 0.2795, 0.7166], ["O", 0.171, 0.9256, 0.8523], ["Zn", 0.01, 0.3462, 0.939], ["O", 0.4912, 0.6652, 0.8019], ["O", 0.6796, 0.8407, 0.96], ["Zn", 0.9112, 0.5726, 0.8239], ["O", 0.0438, 0.1205, 0.7376], ["Zn", 0.4538, 0.3156, 0.8272], ["O", 0.0623, 0.9849, 0.7915], ["Zn", 0.0022, 0.5561, 0.7044], ["Zn", 0.5171, 0.7837, 0.7685], ["Zn", 0.3388, 0.3123, 0.6597], ["O", 0.8763, 0.8698, 0.9111], ["O", 0.1447, 0.1205, 0.6821], ["O", 0.5045, 0.7988, 0.686], ["O", 0.8433, 0.2662, 0.7437], ["Zn", 0.0028, 0.272, 0.7241], ["O", 0.3467, 0.5013, 0.6821], ["Zn", 0.7961, 0.7158, 0.8831], ["Hf", 0.9947, 0.1405, 0.6619], ["O", 0.0076, 0.0201, 0.9601], ["Hf", 0.3289, 0.6164, 0.7149], ["O", 0.5062, 0.2228, 0.8555], ["O", 0.1681, 0.8391, 0.9609], ["O", 0.9511, 0.0005, 0.8557], ["O", 0.3384, 0.1527, 0.6389], ["Hf", 0.656, 0.9801, 0.6655], ["O", 0.6712, 0.6541, 0.6847], ["O", 0.8928, 0.4774, 0.79], ["O", 0.413, 0.2895, 0.6975], ["O", 0.5431, 0.963, 0.7874], ["O", 0.9986, 0.4903, 0.6389], ["Zn", 0.3252, 0.8112, 0.6591], ["O", 0.8063, 0.407, 0.9029], ["O", 0.2179, 0.9779, 0.7353], ["Zn", 0.8311, 0.3183, 0.6602], ["O", 0.0044, 0.5095, 0.9605], ["O", 0.6609, 0.322, 0.6403], ["O", 0.5102, 0.9818, 0.6371], ["Hf", 0.8383, 0.0081, 0.9333], ["Zn", 0.6317, 0.2954, 0.8856], ["O", 0.8163, 0.4484, 0.6905], ["O", 0.8274, 0.1725, 0.9581], ["O", 0.6659, 0.1477, 0.6837], ["Zn", 0.836, 0.5102, 0.9399], ["Zn", 0.164, 0.5176, 0.8743], ["O", 0.4122, 0.8842, 0.8528], ["O", 0.351, 0.7709, 0.7434], ["Zn", 0.0077, 0.666, 0.6531], ["Zn", 0.2316, 0.1511, 0.7922], ["O", 0.3268, 0.6718, 0.9616], ["Zn", 0.5741, 0.9737, 0.8267], ["Zn", 0.31, 0.5141, 0.818], ["O", 0.8395, 0.6749, 0.9604], ["O", 0.1629, 0.4848, 0.7894], ["Zn", 0.1619, 0.4784, 0.6586], ["Hf", 0.9025, 0.9754, 0.7674], ["O", 0.7375, 0.0731, 0.847], ["Zn", 0.2092, 0.7724, 0.8389], ["O", 0.4103, 0.1519, 0.7966]]}, "structure_after_r2scan": {"lattice_angstrom": [[9.567, 5.524, 0.0], [-9.567, 5.524, 0.0], [0.0, 0.0, 46.889]], "sites_fractional": [["Ga", 0.998, 0.4958, 0.599], ["Ga", 0.1674, 0.8316, 0.5974], ["Ga", 0.9973, 0.9939, 0.5981], ["Ga", 0.1651, 0.3275, 0.5989], ["Ga", 0.3314, 0.6639, 0.5979], ["Ga", 0.3321, 0.1621, 0.5996], ["Ga", 0.4972, 0.4936, 0.5976], ["Ga", 0.664, 0.8306, 0.5977], ["Ga", 0.4996, 0.9955, 0.5978], ["Ga", 0.6639, 0.3305, 0.6003], ["Ga", 0.8307, 0.6637, 0.5982], ["Ga", 0.83, 0.1606, 0.5983], ["N", 0.1642, 0.6622, 0.5846], ["N", 0.3342, 0.9983, 0.5846], ["N", 0.1657, 0.1618, 0.5851], ["N", 0.3303, 0.4952, 0.5849], ["N", 0.4979, 0.8295, 0.5839], ["N", 0.4983, 0.3284, 0.585], ["N", 0.664, 0.6631, 0.5848], ["N", 0.8312, 0.9958, 0.5843], ["N", 0.666, 0.1656, 0.5852], ["N", 0.8309, 0.496, 0.5854], ["N", 0.9985, 0.8289, 0.5844], ["N", 0.9981, 0.3289, 0.5855], ["Ga", 0.1663, 0.6659, 0.5431], ["Ga", 0.3337, 0.0004, 0.5432], ["Ga", 0.167, 0.1662, 0.5435], ["Ga", 0.3328, 0.4993, 0.5432], ["Ga", 0.4997, 0.833, 0.5428], ["Ga", 0.4999, 0.3323, 0.5434], ["Ga", 0.6665, 0.6664, 0.5431], ["Ga", 0.8332, 0.9996, 0.543], ["Ga", 0.6667, 0.1671, 0.5435], ["Ga", 0.8328, 0.4992, 0.5436], ["Ga", 0.9997, 0.8328, 0.543], ["Ga", 1.0, 0.3329, 0.5435], ["N", 0.0, 0.5, 0.5293], ["N", 0.1667, 0.8333, 0.5293], ["N", 0.0, 0.0, 0.5293], ["N", 0.1667, 0.3333, 0.5293], ["N", 0.3333, 0.6667, 0.5293], ["N", 0.3333, 0.1667, 0.5293], ["N", 0.5, 0.5, 0.5293], ["N", 0.6667, 0.8333, 0.5293], ["N", 0.5, 0.0, 0.5293], ["N", 0.6667, 0.3333, 0.5293], ["N", 0.8333, 0.6667, 0.5293], ["N", 0.8333, 0.1667, 0.5293], ["Ga", 0.0, 0.5, 0.4876], ["Ga", 0.1667, 0.8333, 0.4876], ["Ga", 0.0, 0.0, 0.4876], ["Ga", 0.1667, 0.3333, 0.4876], ["Ga", 0.3333, 0.6667, 0.4876], ["Ga", 0.3333, 0.1667, 0.4876], ["Ga", 0.5, 0.5, 0.4876], ["Ga", 0.6667, 0.8333, 0.4876], ["Ga", 0.5, 0.0, 0.4876], ["Ga", 0.6667, 0.3333, 0.4876], ["Ga", 0.8333, 0.6667, 0.4876], ["Ga", 0.8333, 0.1667, 0.4876], ["N", 0.1667, 0.6667, 0.4739], ["N", 0.3333, 1.0, 0.4739], ["N", 0.1667, 0.1667, 0.4739], ["N", 0.3333, 0.5, 0.4739], ["N", 0.5, 0.8333, 0.4739], ["N", 0.5, 0.3333, 0.4739], ["N", 0.6667, 0.6667, 0.4739], ["N", 0.8333, 1.0, 0.4739], ["N", 0.6667, 0.1667, 0.4739], ["N", 0.8333, 0.5, 0.4739], ["N", 0.0, 0.8333, 0.4739], ["N", 1.0, 0.3333, 0.4739], ["Ga", 0.1667, 0.6667, 0.4322], ["Ga", 0.3333, 1.0, 0.4322], ["Ga", 0.1667, 0.1667, 0.4322], ["Ga", 0.3333, 0.5, 0.4322], ["Ga", 0.5, 0.8333, 0.4322], ["Ga", 0.5, 0.3333, 0.4322], ["Ga", 0.6667, 0.6667, 0.4322], ["Ga", 0.8333, 1.0, 0.4322], ["Ga", 0.6667, 0.1667, 0.4322], ["Ga", 0.8333, 0.5, 0.4322], ["Ga", 0.0, 0.8333, 0.4322], ["Ga", 1.0, 0.3333, 0.4322], ["N", 0.0, 0.5, 0.4186], ["N", 0.1667, 0.8333, 0.4186], ["N", 0.0, 0.0, 0.4186], ["N", 0.1667, 0.3333, 0.4186], ["N", 0.3333, 0.6667, 0.4186], ["N", 0.3333, 0.1667, 0.4186], ["N", 0.5, 0.5, 0.4186], ["N", 0.6667, 0.8333, 0.4186], ["N", 0.5, 0.0, 0.4186], ["N", 0.6667, 0.3333, 0.4186], ["N", 0.8333, 0.6667, 0.4186], ["N", 0.8333, 0.1667, 0.4186], ["Ga", 0.0, 0.5, 0.3768], ["Ga", 0.1667, 0.8333, 0.3768], ["Ga", 0.0, 0.0, 0.3768], ["Ga", 0.1667, 0.3333, 0.3768], ["Ga", 0.3333, 0.6667, 0.3768], ["Ga", 0.3333, 0.1667, 0.3768], ["Ga", 0.5, 0.5, 0.3768], ["Ga", 0.6667, 0.8333, 0.3768], ["Ga", 0.5, 0.0, 0.3768], ["Ga", 0.6667, 0.3333, 0.3768], ["Ga", 0.8333, 0.6667, 0.3768], ["Ga", 0.8333, 0.1667, 0.3768], ["N", 0.1667, 0.6667, 0.3632], ["N", 0.3333, 1.0, 0.3632], ["N", 0.1667, 0.1667, 0.3632], ["N", 0.3333, 0.5, 0.3632], ["N", 0.5, 0.8333, 0.3632], ["N", 0.5, 0.3333, 0.3632], ["N", 0.6667, 0.6667, 0.3632], ["N", 0.8333, 1.0, 0.3632], ["N", 0.6667, 0.1667, 0.3632], ["N", 0.8333, 0.5, 0.3632], ["N", 0.0, 0.8333, 0.3632], ["N", 1.0, 0.3333, 0.3632], ["H", 0.3333, 1.0, 0.3414], ["H", 0.1667, 0.1667, 0.3414], ["H", 0.3333, 0.5, 0.3414], ["H", 0.5, 0.8333, 0.3414], ["H", 0.6667, 0.6667, 0.3414], ["H", 0.6667, 0.1667, 0.3414], ["H", 0.8333, 0.5, 0.3414], ["H", 0.0, 0.8333, 0.3414], ["H", 1.0, 0.3333, 0.3414], ["Ga", 0.0012, 0.5048, 0.0002], ["Ga", 0.1684, 0.8387, 0.0001], ["Ga", 0.0046, 0.006, 0.9999], ["Ga", 0.1701, 0.3387, 0.0004], ["Ga", 0.3329, 0.6707, 0.0009], ["Ga", 0.3345, 0.1704, 0.9999], ["Ga", 0.5013, 0.5018, 0.0003], ["Ga", 0.6695, 0.8367, 0.9999], ["Ga", 0.5011, 0.0023, 0.9997], ["Ga", 0.6709, 0.3382, 0.0001], ["Ga", 0.8346, 0.669, 1.0], ["Ga", 0.8354, 0.1727, 0.9998], ["N", 0.1669, 0.6714, 0.0141], ["N", 0.3355, 0.0044, 0.0135], ["N", 0.1694, 0.1716, 0.0139], ["N", 0.3362, 0.5046, 0.0138], ["N", 0.5027, 0.8364, 0.0135], ["N", 0.5022, 0.3357, 0.0135], ["N", 0.6679, 0.6695, 0.0135], ["N", 0.8361, 0.0051, 0.013], ["N", 0.6682, 0.1697, 0.0134], ["N", 0.8355, 0.504, 0.0141], ["N", 0.0008, 0.8376, 0.0134], ["N", 0.0024, 0.3377, 0.0134], ["Ga", 0.1664, 0.6673, 0.0555], ["Ga", 0.3337, 0.0006, 0.0551], ["Ga", 0.1671, 0.1673, 0.0554], ["Ga", 0.3338, 0.5006, 0.0554], ["Ga", 0.5006, 0.8339, 0.0552], ["Ga", 0.5003, 0.3335, 0.0552], ["Ga", 0.6669, 0.667, 0.0552], ["Ga", 0.8338, 0.0008, 0.055], ["Ga", 0.6668, 0.167, 0.0551], ["Ga", 0.8337, 0.5006, 0.0554], ["Ga", 0.0001, 0.8338, 0.0551], ["Ga", 0.0003, 0.3339, 0.0552], ["N", 0.0, 0.5, 0.069], ["N", 0.1667, 0.8333, 0.069], ["N", 0.0, 0.0, 0.069], ["N", 0.1667, 0.3333, 0.069], ["N", 0.3333, 0.6667, 0.069], ["N", 0.3333, 0.1667, 0.069], ["N", 0.5, 0.5, 0.069], ["N", 0.6667, 0.8333, 0.069], ["N", 0.5, 0.0, 0.069], ["N", 0.6667, 0.3333, 0.069], ["N", 0.8333, 0.6667, 0.069], ["N", 0.8333, 0.1667, 0.069], ["Ga", 0.0, 0.5, 0.1108], ["Ga", 0.1667, 0.8333, 0.1108], ["Ga", 0.0, 0.0, 0.1108], ["Ga", 0.1667, 0.3333, 0.1108], ["Ga", 0.3333, 0.6667, 0.1108], ["Ga", 0.3333, 0.1667, 0.1108], ["Ga", 0.5, 0.5, 0.1108], ["Ga", 0.6667, 0.8333, 0.1108], ["Ga", 0.5, 0.0, 0.1108], ["Ga", 0.6667, 0.3333, 0.1108], ["Ga", 0.8333, 0.6667, 0.1108], ["Ga", 0.8333, 0.1667, 0.1108], ["N", 0.1667, 0.6667, 0.1244], ["N", 0.3333, 1.0, 0.1244], ["N", 0.1667, 0.1667, 0.1244], ["N", 0.3333, 0.5, 0.1244], ["N", 0.5, 0.8333, 0.1244], ["N", 0.5, 0.3333, 0.1244], ["N", 0.6667, 0.6667, 0.1244], ["N", 0.8333, 1.0, 0.1244], ["N", 0.6667, 0.1667, 0.1244], ["N", 0.8333, 0.5, 0.1244], ["N", 0.0, 0.8333, 0.1244], ["N", 1.0, 0.3333, 0.1244], ["Ga", 0.1667, 0.6667, 0.1662], ["Ga", 0.3333, 1.0, 0.1662], ["Ga", 0.1667, 0.1667, 0.1662], ["Ga", 0.3333, 0.5, 0.1662], ["Ga", 0.5, 0.8333, 0.1662], ["Ga", 0.5, 0.3333, 0.1662], ["Ga", 0.6667, 0.6667, 0.1662], ["Ga", 0.8333, 1.0, 0.1662], ["Ga", 0.6667, 0.1667, 0.1662], ["Ga", 0.8333, 0.5, 0.1662], ["Ga", 0.0, 0.8333, 0.1662], ["Ga", 1.0, 0.3333, 0.1662], ["N", 0.0, 0.5, 0.1798], ["N", 0.1667, 0.8333, 0.1798], ["N", 0.0, 0.0, 0.1798], ["N", 0.1667, 0.3333, 0.1798], ["N", 0.3333, 0.6667, 0.1798], ["N", 0.3333, 0.1667, 0.1798], ["N", 0.5, 0.5, 0.1798], ["N", 0.6667, 0.8333, 0.1798], ["N", 0.5, 0.0, 0.1798], ["N", 0.6667, 0.3333, 0.1798], ["N", 0.8333, 0.6667, 0.1798], ["N", 0.8333, 0.1667, 0.1798], ["Ga", 0.0, 0.5, 0.2216], ["Ga", 0.1667, 0.8333, 0.2216], ["Ga", 0.0, 0.0, 0.2216], ["Ga", 0.1667, 0.3333, 0.2216], ["Ga", 0.3333, 0.6667, 0.2216], ["Ga", 0.3333, 0.1667, 0.2216], ["Ga", 0.5, 0.5, 0.2216], ["Ga", 0.6667, 0.8333, 0.2216], ["Ga", 0.5, 0.0, 0.2216], ["Ga", 0.6667, 0.3333, 0.2216], ["Ga", 0.8333, 0.6667, 0.2216], ["Ga", 0.8333, 0.1667, 0.2216], ["N", 0.1667, 0.6667, 0.2352], ["N", 0.3333, 1.0, 0.2352], ["N", 0.1667, 0.1667, 0.2352], ["N", 0.3333, 0.5, 0.2352], ["N", 0.5, 0.8333, 0.2352], ["N", 0.5, 0.3333, 0.2352], ["N", 0.6667, 0.6667, 0.2352], ["N", 0.8333, 1.0, 0.2352], ["N", 0.6667, 0.1667, 0.2352], ["N", 0.8333, 0.5, 0.2352], ["N", 0.0, 0.8333, 0.2352], ["N", 1.0, 0.3333, 0.2352], ["H", 0.3333, 1.0, 0.257], ["H", 0.1667, 0.1667, 0.257], ["H", 0.3333, 0.5, 0.257], ["H", 0.5, 0.8333, 0.257], ["H", 0.6667, 0.6667, 0.257], ["H", 0.6667, 0.1667, 0.257], ["H", 0.8333, 0.5, 0.257], ["H", 0.0, 0.8333, 0.257], ["H", 1.0, 0.3333, 0.257], ["Hf", 0.1668, 0.6834, 0.9348], ["O", 0.9927, 0.3089, 0.6832], ["O", 0.4534, 0.6846, 0.9123], ["O", 0.0077, 0.6939, 0.9154], ["O", 0.336, 0.6622, 0.6373], ["Zn", 0.3461, 0.5254, 0.9418], ["O", 0.3245, 0.3106, 0.7554], ["O", 0.1787, 0.6495, 0.6884], ["O", 0.0403, 0.6129, 0.8511], ["O", 0.8513, 0.8086, 0.7461], ["Zn", 0.9497, 0.3776, 0.7812], ["Zn", 0.3201, 0.053, 0.8718], ["Zn", 0.7174, 0.982, 0.8741], ["O", 0.5374, 0.1532, 0.7402], ["O", 0.6475, 0.4521, 0.7419], ["O", 0.1576, 0.3124, 0.6388], ["O", 0.1811, 0.4678, 0.735], ["O", 0.1286, 0.5076, 0.9128], ["Zn", 0.9061, 0.6056, 0.8805], ["O", 0.8177, 0.9755, 0.6832], ["Zn", 0.5133, 0.336, 0.9416], ["O", 0.6893, 0.9431, 0.7517], ["O", 0.3306, 0.1798, 0.9601], ["O", 0.8873, 0.1756, 0.7891], ["Zn", 0.3796, 0.9812, 0.7235], ["O", 0.4926, 0.4874, 0.6373], ["O", 0.0079, 0.6678, 0.7432], ["Zn", 0.666, 0.6657, 0.943], ["O", 0.9874, 0.9872, 0.6372], ["O", 0.1928, 0.8243, 0.7975], ["Hf", 0.8099, 0.6025, 0.7617], ["Zn", 0.5196, 0.4894, 0.7162], ["O", 0.0138, 0.1823, 0.917], ["Zn", 0.2573, 0.433, 0.7703], ["Zn", 0.4947, 0.2827, 0.7609], ["O", 0.6806, 0.3453, 0.9606], ["Zn", 0.0408, 0.0049, 0.8823], ["O", 0.3116, 0.5856, 0.8612], ["O", 0.2088, 0.0626, 0.907], ["Zn", 0.8359, 0.0961, 0.8263], ["O", 0.5147, 0.1881, 0.9169], ["Zn", 0.5031, 0.8484, 0.9369], ["O", 0.3393, 0.378, 0.9099], ["O", 0.2862, 0.363, 0.8117], ["O", 0.7808, 0.8968, 0.8074], ["Zn", 0.656, 0.1662, 0.94], ["Hf", 0.465, 0.5503, 0.8838], ["Zn", 0.9944, 0.8341, 0.9405], ["Hf", 0.2221, 0.1797, 0.7226], ["O", 0.4965, 0.6383, 0.7333], ["O", 0.5011, 0.4989, 0.9604], ["O", 0.8312, 0.6634, 0.6379], ["Zn", 0.6812, 0.7984, 0.7242], ["O", 0.3478, 0.9828, 0.683], ["Hf", 0.5013, 0.65, 0.6597], ["O", 0.6152, 0.7739, 0.8633], ["O", 0.0034, 0.7998, 0.6853], ["Zn", 0.4942, 0.1462, 0.6594], ["O", 0.8242, 0.1426, 0.6381], ["Zn", 0.349, 0.0158, 0.9347], ["Zn", 0.3975, 0.7846, 0.879], ["O", 0.1716, 0.8308, 0.6366], ["Zn", 0.3497, 0.9971, 0.7896], ["O", 0.1808, 0.3492, 0.9608], ["Zn", 0.1807, 0.9816, 0.6637], ["Zn", 0.6964, 0.5029, 0.6621], ["O", 0.6483, 0.8246, 0.6373], ["Zn", 0.9707, 0.9261, 0.8286], ["Zn", 0.6792, 0.1213, 0.7622], ["O", 0.6818, 0.0061, 0.9141], ["O", 0.8478, 0.7088, 0.8494], ["O", 0.5279, 0.5132, 0.846], ["O", 0.327, 0.8417, 0.9141], ["Hf", 0.6355, 0.7041, 0.8216], ["O", 0.5018, 0.0003, 0.9604], ["Zn", 0.8501, 0.8192, 0.6652], ["Hf", 0.1968, 0.2054, 0.9318], ["Zn", 0.033, 0.8499, 0.7261], ["O", 0.6414, 0.5889, 0.905], ["O", 0.721, 0.6231, 0.796], ["Zn", 0.1625, 0.6822, 0.7704], ["Zn", 0.7008, 0.2978, 0.7166], ["O", 0.1347, 0.9545, 0.8522], ["Zn", 0.0155, 0.35, 0.9394], ["O", 0.4722, 0.689, 0.8016], ["O", 0.6838, 0.8426, 0.9599], ["Zn", 0.8866, 0.5962, 0.8236], ["O", 0.0298, 0.1446, 0.7383], ["Zn", 0.4389, 0.3272, 0.8286], ["O", 0.0487, 0.0208, 0.7924], ["Zn", 0.9964, 0.5999, 0.7044], ["Zn", 0.5032, 0.8338, 0.7737], ["Zn", 0.332, 0.3166, 0.6596], ["O", 0.8842, 0.8839, 0.9115], ["O", 0.1368, 0.1221, 0.6834], ["O", 0.502, 0.8102, 0.6863], ["O", 0.8396, 0.2969, 0.7443], ["Zn", 0.9964, 0.3013, 0.7245], ["O", 0.3341, 0.5171, 0.683], ["Zn", 0.7684, 0.7539, 0.8821], ["Hf", 0.9897, 0.143, 0.6627], ["O", 0.0147, 0.0198, 0.9601], ["Hf", 0.3255, 0.64, 0.7163], ["O", 0.4872, 0.2106, 0.8541], ["O", 0.1674, 0.8441, 0.9606], ["O", 0.909, 0.0236, 0.8582], ["O", 0.3357, 0.1586, 0.6392], ["Hf", 0.6521, 0.989, 0.6657], ["O", 0.6538, 0.6428, 0.685], ["O", 0.8748, 0.5028, 0.7899], ["O", 0.401, 0.3094, 0.6986], ["O", 0.5348, 0.0118, 0.7928], ["O", 0.9968, 0.4956, 0.639], ["Zn", 0.3195, 0.8168, 0.6602], ["O", 0.7958, 0.4258, 0.899], ["O", 0.2152, 0.0082, 0.7357], ["Zn", 0.8314, 0.3285, 0.6616], ["O", 0.0021, 0.5094, 0.9607], ["O", 0.6591, 0.3281, 0.6402], ["O", 0.5084, 0.9884, 0.637], ["Hf", 0.8441, 0.0163, 0.9354], ["Zn", 0.6287, 0.2881, 0.8826], ["O", 0.8148, 0.4617, 0.69], ["O", 0.8386, 0.1799, 0.9595], ["O", 0.6647, 0.1577, 0.6842], ["Zn", 0.8367, 0.506, 0.9382], ["Zn", 0.1237, 0.5312, 0.8732], ["O", 0.3725, 0.9114, 0.8552], ["O", 0.3459, 0.797, 0.7446], ["Zn", 0.0051, 0.6724, 0.6523], ["Zn", 0.2209, 0.1859, 0.7924], ["O", 0.3197, 0.6717, 0.9617], ["Zn", 0.5355, 0.0629, 0.8335], ["Zn", 0.2924, 0.5422, 0.8203], ["O", 0.8312, 0.6675, 0.9604], ["O", 0.152, 0.5153, 0.7903], ["Zn", 0.1548, 0.4844, 0.661], ["Hf", 0.8904, 0.0084, 0.7686], ["O", 0.7114, 0.1219, 0.8511], ["Zn", 0.1791, 0.8093, 0.8381], ["O", 0.4043, 0.1904, 0.7966]]}, "definitions": "The barrier for holes is the channel's valence edge less the insulator's, and that for electrons is the insulator's conduction edge less the channel's. By our own rule, the glass's valence edge passes over one filled level for every 20 anions, which in oxides usually puts it 0.2 to 0.7 eV under the highest, and with nitrogen can put it further. Its conduction edge passes over up to as many empty levels that are spread over fewer than ten atoms.", "run_times": ["r²SCAN and HSE06 on the channel's crystal (4 atoms): 11 s on 16 vCPUs (Intel Xeon).", "melt, quench and vibrations of the glass with PET-MAD, 6 runs (132 atoms): 2,299 to 7,343 s each on 4 vCPUs (AMD EPYC).", "r²SCAN relaxation of the glass in the DFT code, 6 runs (132 atoms): 140 to 523 s each on 16 vCPUs (AMD EPYC, Intel Xeon).", "levels of the glass in the DFT code, once with HSE06 and twice with dielectric-dependent PBE0, 6 runs (132 atoms): 691 to 1,113 s each on 16 vCPUs (AMD EPYC, Intel Xeon).", "melt and quench of the insulator on the channel with PET-MAD, 10 runs (309 atoms): 831 to 2,383 s each on 16 vCPUs (AMD EPYC, Intel Xeon).", "r²SCAN relaxation of the stack in the DFT code, 10 runs (399 atoms): 593 to 1,968 s each on 16 vCPUs (AMD EPYC, Intel Xeon)."]}